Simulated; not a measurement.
{"formula": "LaNiO2(O2)", "space_group": "P-1", "property": "effective masses", "method": {"name": "r²SCAN+U without spin–orbit coupling or phonons, as the bare bands' conductivity masses, averaged over each edge's carriers at 300 K", "program": "The DFT code and BoltzTraP2 26.3.1"}, "notes": ["A carrier's mass is the harmonic mean over directions.", "The distance to the next band is the least at one k-point, among the states within 0.1 eV of the edge.", "The moments are held in their order, which a real crystal may have lost at 300 K. Another order, even of nearly the same energy, can halve or double a heavy mass.", "These masses can depend strongly on the U, and with the same U two codes differed by a quarter in one of our tests. Real carriers in such a crystal may hop as small polarons, which are left out.", "The remaining notes are on the crystal's structure and ground state.", "In our tests on oxides, the gap in r²SCAN with a U missed measured ones by 0.5 eV on average, and was about as often too wide as too narrow.", "r²SCAN+U can choose the wrong magnetic order, or give one to a crystal that really has none."], "caution": "Some of these results are doubtful; see the notes after them.", "structure": {"cell": {"a": 3.977, "b": 4.021, "c": 5.732, "alpha": 72.42, "beta": 74.47, "gamma": 63.64}, "sites": [["La", "1a", 0, 0, 0], ["Ni", "1h", 0.5, 0.5, 0.5], ["O", "2i", 0.0032, 0.1676, 0.5211], ["O", "2i", 0.382, 0.3886, 0.8322]], "relaxed_in": "r²SCAN+U (U = 2.4 eV on Ni)", "starting_structure": "a calculated one from the Alexandria database"}, "values": {"electron_mass_mₑ": 4.0, "electron_masses_by_direction_mₑ": {"at 28° from the normal to the ac plane": 2.1, "at 8° from the normal to the ab plane": 4.9, "at 28° from a": 14}, "electron_density_of_states_mass_mₑ": 4.3, "effective_density_of_conduction_states_at_300_K_per_cm3": 2.3e+20, "distance_to_the_next_conduction_band_of_its_spin_eV": 0.22, "hole_mass_mₑ": 2.1, "hole_masses_by_direction_mₑ": {"at 24° from c": 1.2, "at 30° from the normal to the ac plane": 2.0, "at 27° from a": 6.9}, "hole_density_of_states_mass_mₑ": 2.4, "effective_density_of_valence_states_at_300_K_per_cm3": 9.4e+19, "distance_to_the_next_valence_band_of_its_spin_eV": 0.37}, "ground_state": {"method": "r²SCAN+U", "program": "dft", "energy_above_hull_meV_per_atom": 169, "magnetic_order": "antiferromagnetic"}, "notes_on_the_results": {"notes": ["The gap of these bands, 1.08 eV, is well under HSE06's, 2.44, but HSE06 can overstate the gaps of such compounds, so either may be the nearer.", "The magnetic cell is twice as large as the crystal's primitive cell. That folds the bands, so the next band can be the same one, brought from another wavevector."], "on_the_method": {"known_error": "We have no test on magnets or on bands as narrow as its electrons', whose masses depend strongly on the functional and the U, and whose real carriers often hop as small polarons."}}, "run_times": {"this_property": ["r²SCAN+U single point with band energies, 5 runs (12 atoms, 270 k-points, spin-polarised): from 13 s (bands at 149 k-points) to 24 s (bands at 320 k-points) on 16 vCPUs (AMD EPYC), summing to 97 s.", "BoltzTraP2, band interpolation and Boltzmann transport (12 atoms, 8 bands, 605 irreducible k-points): 17 s on 4 vCPUs (AMD EPYC).", "Together these used 27 vCPU-minutes."]}}